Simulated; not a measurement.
{"formula": "Mg5Ag4Al", "space_group": "P4/mmm", "property": "Bader charges", "method": {"name": "r²SCAN, with Bader's analysis of the density", "program": "our DFT code", "known_error": "In our tests on over 100 crystals, our DFT code's and VASP's mean charges of an element differed by 0.01 e in the median, and by about 0.3 e at most, in perchlorates, where our DFT code's match a calculation with all the electrons."}, "notes": ["Sites are numbered by element in the order of the structure's list, and are given only where an element's atoms differ by 0.05 e or more.", "A Bader charge is not an oxidation state: in a salt it's usually smaller, and in an alloy it also counts how the atoms share the space.", "Our own script averages the atoms' charges, and gives any maximum of the density on a bond between two like atoms of a non-metal or metalloid to those atoms.", "Electrons between the atoms, as in an electride, count as an atom's unless the density has a maximum there."], "values": {"mean_charges_e": {"Mg": 1.55, "Ag": -1.58, "Al": -1.42}, "charges_of_unlike_sites_e": {"Ag1": -1.56, "Ag2": -1.61}, "mean_basin_volumes_Å3": {"Mg": 6.3, "Ag": 29.9, "Al": 31.0}}, "structure": {"cell": {"a": 3.319, "c": 16.545}, "sites": [["Mg", "1a", 0, 0, 0], ["Mg", "2g", 0, 0, 0.1978], ["Mg", "2g", 0, 0, 0.3939], ["Ag", "2h", 0.5, 0.5, 0.0991], ["Ag", "2h", 0.5, 0.5, 0.298], ["Al", "1d", 0.5, 0.5, 0.5]], "relaxed_in": "r²SCAN", "starting_structure": "a calculated one from the Alexandria database"}, "ground_state": {"method": "r²SCAN", "program": "our DFT code", "energy_above_hull_meV_per_atom": 33, "magnetic_order": "none"}, "run_times": {"this_property": ["Our DFT code, r²SCAN single point with Bader charges (10 atoms, 484 k-points): 22 s on 4 vCPUs (AMD EPYC)."]}}